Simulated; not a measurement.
{"material": "amorphous SiO₂/largely crystalline HfO₂ with an oxide layer of 75% Sr and 25% Pr", "family": "dipole layers between amorphous silica and largely crystalline hafnia", "design": {"dopant": "Sr", "codopant": "Pr", "share": 25}, "added_cations_1e14_per_cm2": {"Pr": 1.81, "Sr": 5.44}, "method": "Learned potentials made this structure. NEP89 quenched the two films, and PET-MAD relaxed them, and then, with every mass set to 25 u, melted the middle of the stack at 5000 K, held it at 3200 K for 4.5 ps, cooled it to 1400 K in 9 ps and then to 100 K, and relaxed it. r²SCAN in our DFT code at 500 eV (PAW, Γ point, dipole correction) then relaxed it for up to 12 steps, towards 0.12 eV/Å. Atoms tagged 0 stayed where the potentials put them, and those tagged 2 moved as one body. The undoped stacks' and crystalline oxides' values were calculated beforehand in our DFT code, with the same PAW files. A threshold shift is the vacuum step of a blank, which is the same stack with a layer of HfO₂, less this stack's. The learned potential is poor for open 4f shells, so it melted La in place of Pr, and only the DFT relaxation tells the two apart. There Pr is trivalent, with its 4f electrons held in the core, so their levels are left out of the gap.", "check_against_measurements": "This method missed its check: for six elements, differences between mean shifts were 0.32 V off, where 0.25 was allowed and predicting no change gives 0.44. That supports a large change's direction, and not its size. The other quantities are unchecked. No measured shift was compared for Pr. Measured with Sr alone, in other stacks: the most negative of five caps of unknown dose (Kirsch et al., Applied Physics Letters, 2008), whose shifts were 0.25 to 0.6 V in size (Sivasubramani et al., VLSI Symposium 2007).", "limits": "There is no silicon channel, gate metal or fixed charge, and the layer was put at the interface by hand. The potentials have no explicit long-range electrostatics. PET-MAD's energies favour large dipoles more than r²SCAN's do, so it probably exaggerates differences between layers. The slab's free faces can set its gap. The melt's height is fixed by an assumed volume for each oxide, which the added thickness mostly repeats.", "note": "This is one small glass. Its step scatters from glass to glass by 0.6 to 1.2 V, depending on the layer, so only the mean of many is a prediction. A state's shares are as our DFT code divides it among the atoms, and another division would give other shares.", "caution": "Some of these results are doubtful; see the notes after them.", "zero_of_the_shifts": "The blank only adds HfO₂ to HfO₂, which should shift nothing, yet its vacuum step lies 0.26 ± 0.05 V from that of the stack with no layer, for an unknown cause. So the zero of these shifts is unsure by about that much, and those from the blank were mostly more negative than the measured ones.", "threshold_shift_of_all_cells_V": {"mean": -0.888, "standard_error": 0.077, "cells": 127, "mean_from_the_stack_with_no_layer": -0.621}, "r2SCAN": {"vacuum_step_hafnia_less_silica_eV": -1.442, "slab_gap_eV": 3.711, "highest_filled_state_shares": {"O": 0.94, "Si": 0.05, "Hf": 0.0, "Sr": 0.02, "Pr": 0.0}, "lowest_empty_state_shares": {"O": 0.6, "Si": 0.2, "Hf": 0.07, "Sr": 0.08, "Pr": 0.05}, "threshold_shift_V": 0.073, "largest_force_left_eV_per_angstrom": 0.086, "dopants": {"Pr": {"effective_coordination_number": 4.69, "oxygen_bond_angstrom": 2.412, "share_of_its_oxygens_on_Si": 0.55, "share_of_its_oxygens_on_Hf": 0.45}, "Sr": {"effective_coordination_number": 5.64, "oxygen_bond_angstrom": 2.563, "share_of_its_oxygens_on_Si": 0.74, "share_of_its_oxygens_on_Hf": 0.3}}, "Si_O_Si_bridges": 40, "oxygens_on_one_Si": 15, "O_O_bonds": 0}, "structure_from_the_learned_potentials": {"cell_angstrom": [10.5, 10.5, 29.0], "elements": "O O Si O O O O Si Si O O Si O O O Si O O Si Si Si O O Si O O O Si O O Si Si O O O O O Si Si O O O Si Si O O Si O O Si O O O O O O O O O Si O Si Si O O O O Si Si O O Si Hf O O O Hf Hf O O O Hf O Hf O Hf Hf O O Hf Hf O O O O Hf O O O O Hf Hf O Hf Hf O O O O O O O O O Hf Hf Hf Hf O O O O O Hf O O Hf O O O O Hf O O O Hf Hf O O O Hf O O O O Sr O O O O Sr O O Sr Sr O Sr Pr Pr Sr O", "tags": "10001011101011000110110111110011001110110101000100010101111001010000100011221212111121222222212221121212211211221112122212211111111212221122122111111111111111111", "positions_angstrom": [[9.474, 1.631, 11.102], [0.514, 7.755, 8.104], [7.578, 5.099, 6.143], [5.448, 2.96, 7.497], [10.351, 9.606, 10.819], [6.96, 9.418, 5.926], [7.917, 10.092, 10.438], [8.979, 2.269, 12.525], [2.732, 0.432, 9.708], [1.35, 4.02, 5.558], [5.106, 8.564, 12.409], [0.034, 3.964, 6.543], [1.603, 1.371, 10.288], [3.852, 7.199, 10.493], [3.249, 5.728, 5.789], [6.077, 6.374, 8.397], [7.47, 6.648, 5.569], [10.087, 5.933, 9.973], [9.383, 0.262, 10.248], [3.808, 7.034, 6.553], [5.123, 4.162, 13.743], [5.672, 3.154, 12.616], [5.039, 7.69, 5.724], [9.253, 1.424, 16.573], [4.002, 3.612, 14.703], [10.245, 1.905, 13.538], [5.741, 5.575, 13.901], [0.428, 0.605, 14.319], [6.71, 7.757, 7.83], [0.316, 5.029, 7.734], [6.468, 10.475, 9.824], [4.483, 8.628, 10.924], [4.504, 6.445, 7.927], [2.979, 3.756, 7.63], [8.86, 3.806, 12.26], [5.549, 9.168, 9.843], [1.032, 7.61, 11.939], [4.164, 3.02, 8.454], [1.764, 6.324, 12.705], [7.881, 8.651, 15.829], [4.05, 3.232, 5.306], [2.097, 5.886, 9.183], [5.555, 2.891, 5.891], [10.376, 8.717, 12.177], [9.461, 0.794, 8.737], [3.743, 1.508, 8.862], [9.966, 0.881, 7.207], [5.933, 1.128, 10.9], [0.534, 10.145, 6.895], [2.902, 4.169, 6.039], [2.411, 9.718, 8.634], [6.286, 6.184, 9.95], [6.595, 4.036, 5.379], [2.602, 5.311, 11.637], [0.008, 2.388, 6.931], [9.841, 0.317, 15.494], [5.276, 0.661, 13.553], [0.488, 9.724, 13.4], [3.386, 9.926, 10.935], [0.559, 6.25, 8.745], [9.084, 4.483, 5.977], [6.057, 1.562, 12.475], [1.488, 8.949, 7.548], [4.104, 4.199, 9.744], [8.576, 0.774, 6.397], [6.12, 1.372, 5.716], [6.996, 5.216, 7.678], [7.029, 0.372, 6.652], [3.361, 5.667, 10.162], [2.605, 8.134, 6.663], [6.599, 0.377, 8.276], [6.583, 7.89, 6.205], [1.642, 1.85, 18.356], [3.017, 9.015, 19.95], [6.468, 5.485, 23.686], [1.549, 0.237, 21.88], [4.222, 3.671, 19.518], [2.66, 8.984, 22.162], [8.167, 5.502, 20.083], [9.326, 3.735, 21.682], [2.642, 3.668, 18.003], [1.703, 5.59, 18.217], [8.017, 7.129, 18.071], [9.432, 3.686, 19.655], [4.026, 1.987, 23.65], [1.718, 8.932, 18.226], [0.074, 0.234, 23.267], [4.079, 0.238, 21.686], [9.274, 1.987, 23.641], [2.663, 1.987, 22.171], [7.91, 5.484, 22.158], [9.273, 5.49, 23.637], [6.469, 8.98, 23.686], [2.89, 2.005, 20.02], [1.217, 1.985, 23.694], [5.324, 0.231, 23.271], [4.076, 3.734, 21.687], [5.238, 8.945, 15.682], [5.413, 1.942, 19.688], [6.795, 3.732, 21.879], [4.366, 7.202, 19.553], [5.323, 7.232, 23.264], [5.628, 3.708, 17.915], [5.324, 3.733, 23.272], [7.912, 1.984, 22.164], [5.559, 6.84, 17.627], [2.925, 5.428, 19.981], [1.546, 3.735, 21.881], [5.447, 5.443, 19.848], [5.494, 8.86, 19.288], [9.324, 7.234, 21.675], [6.796, 0.233, 21.877], [0.634, 0.116, 18.142], [0.679, 5.399, 13.426], [6.978, 2.049, 18.241], [0.071, 3.735, 23.27], [6.509, 8.707, 17.267], [2.66, 5.486, 22.164], [1.216, 5.487, 23.688], [9.328, 0.238, 21.679], [1.514, 5.59, 16.245], [4.074, 7.232, 21.68], [6.469, 1.981, 23.69], [4.475, 0.143, 19.476], [8.098, 1.987, 20.026], [0.051, 2.429, 16.893], [9.658, 0.082, 19.637], [0.348, 7.329, 17.912], [2.991, 7.181, 18.08], [0.289, 8.869, 19.821], [7.804, 2.052, 16.202], [0.071, 7.234, 23.262], [3.159, 0.402, 17.938], [1.543, 7.235, 21.87], [4.026, 8.983, 23.637], [7.91, 8.984, 22.156], [6.874, 5.426, 18.439], [5.938, 0.307, 17.739], [6.794, 7.234, 21.869], [1.218, 8.982, 23.686], [9.423, 7.308, 19.508], [9.275, 8.985, 23.632], [4.024, 5.487, 23.642], [0.187, 2.082, 19.715], [0.121, 5.273, 19.382], [8.129, 5.96, 11.375], [8.982, 8.138, 12.731], [1.925, 1.026, 14.707], [2.656, 7.094, 13.806], [7.643, 1.396, 12.95], [0.666, 3.591, 10.554], [8.688, 0.644, 17.934], [8.182, 3.846, 18.122], [4.011, 6.638, 15.701], [1.389, 3.608, 14.908], [8.292, 9.039, 19.993], [3.102, 9.498, 13.566], [0.227, 7.424, 15.492], [6.92, 9.153, 13.882], [4.465, 1.126, 15.859], [1.779, 8.757, 16.168]]}, "structure_after_r2SCAN": {"cell_angstrom": [10.5, 10.5, 29.0], "elements": "O O Si O O O O Si Si O O Si O O O Si O O Si Si Si O O Si O O O Si O O Si Si O O O O O Si Si O O O Si Si O O Si O O Si O O O O O O O O O Si O Si Si O O O O Si Si O O Si Hf O O O Hf Hf O O O Hf O Hf O Hf Hf O O Hf Hf O O O O Hf O O O O Hf Hf O Hf Hf O O O O O O O O O Hf Hf Hf Hf O O O O O Hf O O Hf O O O O Hf O O O Hf Hf O O O Hf O O O O Sr O O O O Sr O O Sr Sr O Sr Pr Pr Sr O", "tags": "10001011101011000110110111110011001110110101000100010101111001010000100011221212111121222222212221121212211211221112122212211111111212221122122111111111111111111", "positions_angstrom": [[9.477, 1.564, 11.049], [0.514, 7.755, 8.104], [7.578, 5.099, 6.143], [5.448, 2.96, 7.497], [10.364, 9.552, 10.653], [6.96, 9.418, 5.926], [7.896, 10.019, 10.427], [9.027, 2.249, 12.449], [2.757, 0.41, 9.719], [1.35, 4.02, 5.558], [5.209, 8.529, 12.348], [0.034, 3.964, 6.543], [1.639, 1.35, 10.317], [3.85, 7.14, 10.528], [3.249, 5.728, 5.789], [6.077, 6.374, 8.397], [7.47, 6.648, 5.569], [10.08, 5.909, 9.955], [9.35, 0.204, 10.205], [3.808, 7.034, 6.553], [5.149, 4.126, 13.598], [5.759, 3.158, 12.474], [5.039, 7.69, 5.724], [9.329, 1.33, 16.297], [4.011, 3.513, 14.487], [10.322, 1.887, 13.413], [5.74, 5.537, 13.808], [0.537, 0.564, 14.129], [6.71, 7.757, 7.83], [0.316, 5.029, 7.734], [6.454, 10.419, 9.793], [4.504, 8.577, 10.902], [4.504, 6.445, 7.927], [2.979, 3.756, 7.63], [8.93, 3.78, 12.158], [5.52, 9.127, 9.775], [1.046, 7.57, 11.703], [4.164, 3.02, 8.454], [1.711, 6.326, 12.553], [8.047, 8.582, 15.623], [4.05, 3.232, 5.306], [2.106, 5.899, 9.142], [5.555, 2.891, 5.891], [10.448, 8.702, 12.023], [9.461, 0.794, 8.737], [3.743, 1.508, 8.862], [9.966, 0.881, 7.207], [5.947, 1.108, 10.821], [0.534, 10.145, 6.895], [2.902, 4.169, 6.039], [2.411, 9.718, 8.634], [6.289, 6.189, 9.947], [6.595, 4.036, 5.379], [2.516, 5.228, 11.575], [0.008, 2.388, 6.931], [9.92, 0.199, 15.249], [5.331, 0.669, 13.452], [0.638, 9.716, 13.178], [3.415, 9.885, 10.928], [0.559, 6.25, 8.745], [9.084, 4.483, 5.977], [6.105, 1.564, 12.374], [1.488, 8.949, 7.548], [4.116, 4.192, 9.733], [8.576, 0.774, 6.397], [6.12, 1.372, 5.716], [6.996, 5.216, 7.678], [7.029, 0.372, 6.652], [3.339, 5.63, 10.143], [2.605, 8.134, 6.663], [6.599, 0.377, 8.276], [6.583, 7.89, 6.205], [1.742, 1.74, 18.056], [3.149, 8.915, 19.644], [6.598, 5.37, 23.368], [1.679, 0.122, 21.562], [4.327, 3.562, 19.203], [2.79, 8.869, 21.844], [8.28, 5.376, 19.763], [9.456, 3.621, 21.364], [2.742, 3.551, 17.689], [1.826, 5.498, 17.925], [8.146, 6.993, 17.768], [9.55, 3.576, 19.337], [4.156, 1.872, 23.332], [1.86, 8.845, 17.907], [0.204, 0.119, 22.949], [4.209, 0.123, 21.368], [9.405, 1.872, 23.323], [2.793, 1.872, 21.853], [8.04, 5.37, 21.84], [9.403, 5.375, 23.319], [6.6, 8.865, 23.368], [3.009, 1.887, 19.708], [1.347, 1.87, 23.376], [5.455, 0.117, 22.953], [4.207, 3.619, 21.369], [5.385, 8.905, 15.458], [5.531, 1.854, 19.415], [6.926, 3.618, 21.561], [4.504, 7.099, 19.25], [5.453, 7.117, 22.946], [5.71, 3.576, 17.589], [5.454, 3.618, 22.954], [8.042, 1.869, 21.846], [5.678, 6.758, 17.347], [3.049, 5.312, 19.669], [1.676, 3.62, 21.563], [5.569, 5.321, 19.532], [5.626, 8.754, 19.04], [9.454, 7.119, 21.357], [6.926, 0.119, 21.559], [0.74, 0.009, 17.833], [0.564, 5.554, 13.376], [7.082, 1.944, 17.983], [0.201, 3.62, 22.952], [6.657, 8.617, 17.019], [2.79, 5.372, 21.846], [1.346, 5.373, 23.37], [9.458, 0.124, 21.361], [1.675, 5.511, 15.967], [4.204, 7.118, 21.362], [6.599, 1.866, 23.372], [4.594, 0.04, 19.187], [8.218, 1.895, 19.726], [0.115, 2.343, 16.621], [9.787, -0.042, 19.329], [0.475, 7.228, 17.601], [3.114, 7.078, 17.794], [0.416, 8.754, 19.511], [7.872, 1.925, 15.902], [0.201, 7.12, 22.944], [3.271, 0.299, 17.649], [1.673, 7.12, 21.552], [4.156, 8.868, 23.319], [8.04, 8.869, 21.838], [6.987, 5.314, 18.122], [6.049, 0.207, 17.503], [6.924, 7.119, 21.551], [1.348, 8.867, 23.368], [9.554, 7.188, 19.188], [9.405, 8.871, 23.314], [4.154, 5.373, 23.324], [0.308, 1.975, 19.42], [0.23, 5.168, 19.066], [8.139, 5.948, 11.371], [9.067, 8.169, 12.653], [2.01, 1.017, 14.556], [2.635, 7.101, 13.614], [7.686, 1.379, 12.867], [0.587, 3.516, 10.345], [8.781, 0.552, 17.655], [8.285, 3.728, 17.808], [4.088, 6.666, 15.451], [1.448, 3.58, 14.639], [8.413, 8.928, 19.659], [3.233, 9.483, 13.577], [0.33, 7.327, 15.209], [7.047, 9.256, 13.716], [4.568, 1.251, 15.701], [1.979, 8.694, 15.879]]}, "notes_on_the_results": {"known_limit": "Where our DFT code holds a lanthanide's 4f shell in the core, it uses pslibrary's PAW files with an added f projector. That projector was set by agreement with VASP, so a repeat in VASP isn't wholly independent. "}, "run_times": ["melt and quench of 2 cells with the learned potential PET-MAD, 64 runs (161 atoms): 2,069 to 5,123 s each on 4 vCPUs (AMD EPYC, Intel Xeon).", "r²SCAN relaxation in our DFT code, 127 runs (161 atoms): 134 to 1,292 s each on 16 vCPUs (AMD EPYC, Intel Xeon).", "HSE06 single point in our DFT code, 4 runs (161 atoms): 418 to 782 s each on 16 vCPUs (AMD EPYC, Intel Xeon)."]}